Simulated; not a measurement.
{"material": "amorphous LuTaO₄ on Ge", "family": "amorphous insulators on silicon, germanium and other cubic channels", "design": {"channel": "Ge", "host": "Lu", "guest": "Ta", "share": 0.5, "nitrogen": 0}, "what": "band alignment of amorphous LuTaO₄ and Ge(001), as the mean of 10 stacks", "method": "A stack is periodic, with two abrupt interfaces on Ge(001), and has no native oxide, interlayer, hydrogen or fixed charge. The insulator has just enough extra anions to take the electrons of the faces' cut bonds. The insulator was melted and quenched between the faces by the learned potential PET-MAD, with every mass set to 25 u, under restraints that keep the channel whole, its back bonds free of anions, the anions apart and the film unpolarised. Then r²SCAN relaxed it for up to about eight steps at one k-point, with the channel's inner planes held, and lined up the two sides by the potentials at their atoms. The insulator's edges are medians over 6 cells of the glass alone, which PET-MAD quenched and r²SCAN relaxed. They are from PBE0 with 1/ε∞ of exact exchange, in one snapshot of PET-MAD's zero-point and 300 K vibrations. The channel's edges are HSE06's at r²SCAN's lattice, with the valence edge raised as spin–orbit coupling raises r²SCAN's. The code is our DFT code, but for the channel's lattice and spin–orbit shift and the glass's ε∞, which are VASP's. The optical permittivity is from r²SCAN in VASP.", "check_against_measurements": {"summary": "This method failed its check, against internal photoemission from one group on 12 channels and photoemission from seven groups on silicon. Between channels, a change in the insulator's conduction edge over the channel's valence edge was 0.68 eV off (root mean square), where 0.5 was allowed and predicting no change gives 0.70. A change of insulator was 0.69 eV off for electrons, against 0.64, and 0.87 for holes, against 0.92. Without silica, both were about twice as far off as predicting no change. Against internal photoemission, the conduction edges of insulators other than silica lay 0.5 eV too low on silicon, on average, and 0.5 eV too high on germanium. Barriers for holes were 0.7 eV too high on average, and Al₂O₃'s and HfO₂'s on silicon 0.9 to 2.3 eV too high. Nine of the alloy channels weren't compared, SiGe among them. The channel's gap, which the barrier for electrons subtracts, is unchecked, as are the density, the permittivity and the bonds.", "properties": {}}, "caveats": ["The potential feels no long-range field, and it sets where the ions near the interface end up, and so the interface's dipole. Melting eight pairs again in r²SCAN moved their mean barriers by up to 0.7 eV, and the standard errors leave that out.", "A stack has a gap if r²SCAN gives it over 0.3 eV at its one k-point. The others are averaged in, and the mean is unsound if they are the majority.", "By our own rule, a cell is partly crystallised if its cations' strongest Bragg peak is over half a perfect crystal's. Glassy ones have 0.15 to 0.4 of it, and some lie between.", "The hybrid's gaps of these glasses can miss those of real films by about 2 eV either way. Silica's is 9.9 eV against a measured 8.9 (Afanas'ev and Stesmans, 2000)."], "percent_of_stacks_with_a_gap": 100.0, "channel_gap_ev": 0.618, "values": {"electron_barrier_ev": 2.409, "hole_barrier_ev": 2.942, "insulator_gap_ev": 5.969, "density_g_cm3": 8.455, "optical_permittivity": 3.914}, "standard_errors_of_sampling": {"electron_barrier_ev": 0.11, "hole_barrier_ev": 0.096, "insulator_gap_ev": 0.128, "density_g_cm3": 0.068, "optical_permittivity": 0.018}, "standard_deviation_between_stacks_ev": 0.244, "with_the_glass_edges_from": {"r2scan": {"electron_barrier_ev": 1.66, "hole_barrier_ev": 1.871}, "hse06": {"electron_barrier_ev": 2.041, "hole_barrier_ev": 2.637}, "dielectric_dependent_pbe0_at_rest": {"electron_barrier_ev": 2.428, "hole_barrier_ev": 3.067}}, "partly_crystallised_but_counted_with_the_rest": {"stacks": "0 of 10", "cells_of_the_glass": "0 of 6"}, "definitions": "The barrier for holes is the channel's valence edge less the insulator's, and that for electrons is the insulator's conduction edge less the channel's. By our own rule, the glass's valence edge passes over one filled level for every 20 anions, which in oxides usually puts it 0.2 to 0.7 eV under the highest, and with nitrogen can put it further. Its conduction edge passes over up to as many empty levels that are spread over fewer than ten atoms.", "run_times": ["r²SCAN and HSE06 on the channel's crystal in our DFT code (8 atoms): 44 s on 16 vCPUs (Intel Xeon).", "melt, quench and vibrations of the glass with PET-MAD, 6 runs (96 atoms): 1,146 to 2,656 s each on 4 vCPUs (AMD EPYC, Intel Xeon).", "r²SCAN relaxation of the glass in our DFT code, 6 runs (96 atoms): 163 to 670 s each on 16 vCPUs (AMD EPYC, Intel Xeon).", "levels of the glass in our DFT code, once with HSE06 and twice with dielectric-dependent PBE0, 6 runs (96 atoms): 315 to 1,113 s each on 16 vCPUs (AMD EPYC, Intel Xeon).", "melt and quench of the insulator on the channel with PET-MAD, 10 runs (224 atoms): 514 to 1,207 s each on 16 vCPUs (AMD EPYC, Intel Xeon).", "r²SCAN relaxation of the stack in our DFT code, 10 runs (224 atoms): 328 to 553 s each on 16 vCPUs (AMD EPYC, Intel Xeon)."]}